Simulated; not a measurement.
{"formula": "Hf5Ru4Al", "space_group": "P4/mmm", "property": "relaxed structure and formation energy", "method": {"name": "r²SCAN", "program": "dft", "known_error": "On alloys and other crystals with few anions or none in our tests, it missed measured formation enthalpies by 0.05 eV per atom and volumes by 1.5% on average. Its competing phases and elements may have used any of our builds. Put on one zero, their energies agreed within 0.13 meV per atom in nine of ten, but about one magnetic run in fifty ended in another state."}, "notes": ["A learned potential took the relaxation's first steps, and DFT finished it. No distortion of lower symmetry was looked for, except any that an order of spins or orbitals brings, so the crystal may be unstable against one.", "The values with spin–orbit coupling rest on a further run, with no atom moved. All the others leave it out.", "The hull is built from a list of measured and predicted phases of these elements, in the same method. Most of those were relaxed by a learned potential and then loosely by DFT, which in a few left the potential's cell as it was.", "In our tests the cohesive energies of 22 transition metals missed by 0.4 eV per atom on average, and a compound carries its elements' errors in proportion.", "The states at the Fermi level are averaged over about 0.1 eV.", "A label such as Hf1 counts that element's sites, in the structure's order.", "The formation energy is relative to hcp Hf, hcp Ru and fcc Al.", "Our list of phases has no other structure of this formula, so none was compared."], "values": {"formation_energy_eV_per_atom": -0.723, "energy_above_hull_meV_per_atom": 63, "cohesive_energy_eV_per_atom": 6.78, "band_gap_eV": 0.0, "states_at_fermi_level_per_eV_per_atom": 0.48, "unenhanced_sommerfeld_coefficient_mJ_per_K2_per_mol_of_atoms": 1.14, "density_g_per_cm3": 12.79, "volume_Å3_per_atom": 17.18, "magnetic_order": "none", "formation_energy_with_spin_orbit_eV_per_atom": -0.732, "band_gap_with_spin_orbit_eV": 0.0, "states_at_fermi_level_with_spin_orbit_per_eV_per_atom": 0.49, "dimensions_of_bonding": 3, "is_polar": false, "nearest_neighbours_Å": {"Hf–Ru": 2.77, "Hf–Al": 2.89}, "neighbours": {"Hf1": "8 Ru at 2.80 Å and 6 Hf (2 at 3.20 and 4 at 3.25 Å)", "Hf2": "8 Ru (4 at 2.80 and 4 at 2.82 Å) and 6 Hf (1 at 3.18, 1 at 3.20 and 4 at 3.25 Å)", "Hf3": "4 Ru at 2.77 Å, 4 Al at 2.89 Å and 6 Hf (1 at 3.18, 4 at 3.25 and 1 at 3.52 Å)", "Ru1": "8 Hf at 2.80 Å and 6 Ru (1 at 3.22, 1 at 3.23 and 4 at 3.25 Å)", "Ru2": "8 Hf (4 at 2.77 and 4 at 2.82 Å), 5 Ru (1 at 3.23 and 4 at 3.25 Å) and 1 Al at 3.30 Å", "Al": "8 Hf at 2.89 Å, 4 Al at 3.25 Å and 2 Ru at 3.30 Å"}, "lowest_mixture_of_other_formulas": [{"formula": "HfRu", "space_group": "Pm-3m", "share_of_atoms": 0.8, "formation_energy_eV_per_atom": -0.864, "structure_is_from": "the Materials Project"}, {"formula": "Hf6Al7", "space_group": "R-3m", "share_of_atoms": 0.13, "formation_energy_eV_per_atom": -0.489, "structure_is_from": "Alexandria"}, {"formula": "Hf4Al3", "space_group": "P6/mmm", "share_of_atoms": 0.07, "formation_energy_eV_per_atom": -0.446, "structure_is_from": "the Materials Project"}], "energy_above_that_mixture_meV_per_atom": 63}, "structure": {"cell": {"a": 3.248, "c": 16.287}, "sites": [["Hf", "1a", 0, 0, 0], ["Hf", "2g", 0, 0, 0.1967], ["Hf", "2g", 0, 0, 0.3921], ["Ru", "2h", 0.5, 0.5, 0.0988], ["Ru", "2h", 0.5, 0.5, 0.2973], ["Al", "1d", 0.5, 0.5, 0.5]], "relaxed_in": "r²SCAN", "before_relaxation": {"source": "a calculated one from the Alexandria database", "space_group": "P4/mmm", "cell": {"a": 3.264, "c": 16.338}, "sites": [["Hf", "1a", 0, 0, 0], ["Hf", "2g", 0, 0, 0.197], ["Hf", "2g", 0, 0, 0.3921], ["Ru", "2h", 0.5, 0.5, 0.0989], ["Ru", "2h", 0.5, 0.5, 0.2976], ["Al", "1d", 0.5, 0.5, 0.5]]}}, "notes_on_the_results": {"notes": ["No lower state came from starting with parallel or opposed spins. The first, coarse run had moments, which died in the relaxation."]}, "run_times": {"relaxation_and_ground_state": ["The learned potential PET-MAD, first guess at the structure, which DFT may not use (10 atoms): 14 s on 4 vCPUs (AMD EPYC).", "r²SCAN single point, 7 runs (10 atoms): from 12 s (256 k-points, light settings) to 37 s (256 k-points, spin-polarised, light settings) on 4 vCPUs (AMD EPYC), summing to 2.7 min.", "r²SCAN single point, 5 runs (20 atoms, 128 k-points, spin-polarised, light settings): 11 to 21 s each on 16 vCPUs (AMD EPYC), summing to 81 s.", "r²SCAN relaxation, 3 runs (10 atoms): from 16 s (484 k-points, 5 steps) to 32 s (256 k-points, spin-polarised, 6 steps) on 16 vCPUs (AMD EPYC), summing to 74 s.", "r²SCAN single point with band energies (10 atoms, 288 k-points, bands at 141 k-points): 10 s on 16 vCPUs (AMD EPYC).", "r²SCAN single point with density of states (10 atoms, 100 k-points, 800-point k-mesh for the density of states): 22 s on 4 vCPUs (AMD EPYC).", "r²SCAN+SOC single point with density of states (10 atoms, 100 k-points, 800-point k-mesh for the density of states): 24 s on 16 vCPUs (AMD EPYC).", "Together these used 64 vCPU-minutes."]}}